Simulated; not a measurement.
{"formula": "CsCl", "space_group": "Pm-3m", "property": "relaxed structure and ground state", "method": {"name": "PBE", "program": "dft", "in_general": "The crystal is relaxed with density functional theory in a plane-wave PAW code, using PBE, a GGA functional, with spin. DFT starts from a learned potential's guess (PET-MAD or PET-OMat) where that lies near the starting structure, and from the starting structure too where the guess goes far. A few collinear magnetic orders are tried wherever a moment survives, and the relaxation keeps the starting symmetry unless such an order lowers it. All this is at 0 K, for perfectly ordered crystals, without zero-point energy, spin–orbit coupling, a Hubbard U or long-range dispersion forces."}, "values": {"volume_Å3_per_atom": 37.2, "density_g_per_cm3": 3.76, "formation_energy_eV_per_atom": -1.963, "band_gap_eV": 5.01, "least_direct_gap_eV": 5.01, "magnetic_order": "none"}, "structure": {"cell": {"a": 4.206}, "sites": [["Cs", "1a", 0, 0, 0], ["Cl", "1b", 0.5, 0.5, 0.5]], "relaxed_in": "PBE", "starting_structure": "a measured one from the Crystallography Open Database", "before_relaxation": {"space_group": "Pm-3m", "cell": {"a": 4.115}, "sites": [["Cs", "1a", 0, 0, 0], ["Cl", "1b", 0.5, 0.5, 0.5]]}}, "measured": ["Measured at an unlisted temperature: a = 4.123 Å (Wyckoff, Crystal Structures, volume 1, 1963; COD 9008789). The relaxed volume is 6.2% larger.", "The calculation began from the structure of COD 9009743 (the Crystallography Open Database).", "That cell is probably in kX units, and so 0.2% too short, which makes its volume 0.6% too small."], "notes_on_the_results": {"notes": ["Relaxed CsCl: space group Pm-3m, 2 atoms in the primitive cell, 37.20 Å³ per atom, 3.76 g/cm³", "Neighbours: Cs has 8 Cl at 3.64 Å [CsCl₈ cube]. Cl has 8 Cs at 3.64 Å.", "Formation energy: −1.963 eV per atom, from bcc Cs (space group Im-3m) and Cl₂ molecules.", "Magnetism: no moments survive from a start with parallel spins.", "Band gap (PBE): 5.01 eV, direct, at Γ."]}, "run_times": {"this_calculation": ["PBE single point (2 atoms, 128 k-points, spin-polarised): 1 s on 4 vCPUs (Intel Xeon).", "PBE relaxation, 2 runs (2 atoms): 1 s (500 k-points, 2 steps) and 2 s (128 k-points, 5 steps) on 4 vCPUs (Intel Xeon).", "PBE single point with band energies, 2 runs (2 atoms, 128 k-points): 1 s (bands at 48 k-points) and 1 s (bands at 2 k-points) on 4 vCPUs (Intel Xeon).", "Together these used 24 vCPU-seconds."]}}